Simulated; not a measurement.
{"material": "amorphous SiO₂/largely crystalline HfO₂ with an oxide layer of 75% Sc and 25% In", "family": "dipole layers between amorphous silica and largely crystalline hafnia", "design": {"dopant": "Sc", "codopant": "In", "share": 25}, "added_cations_1e14_per_cm2": {"In": 1.81, "Sc": 5.44}, "method": "Learned potentials made this structure. NEP89 quenched the two films, and PET-MAD relaxed them, and then, with every mass set to 25 u, melted the middle of the stack at 5000 K, held it at 3200 K for 4.5 ps, cooled it to 1400 K in 9 ps and then to 100 K, and relaxed it. r²SCAN at 500 eV (PAW, Γ point, dipole correction) then relaxed it for up to 12 steps, towards 0.12 eV/Å. Atoms tagged 0 stayed where the potentials put them, and those tagged 2 moved as one body. The undoped stacks' and crystalline oxides' values were calculated beforehand in the DFT code, with the same PAW files. A threshold shift is the vacuum step of a blank, which is the same stack with a layer of HfO₂, less this stack's.", "check_against_measurements": "This method missed its check: for six elements, differences between mean shifts were 0.32 V off, where 0.25 was allowed and predicting no change gives 0.44. That supports a large change's direction, and not its size. The other quantities are unchecked. No measured shift was compared for In. Measured with Sc alone, in other stacks: −0.05 V for a whole film of its oxide, with fixed charge taken out (Adachi et al., ECS Transactions 11(4), 157, 2007).", "limits": "There is no silicon channel, gate metal or fixed charge, and the layer was put at the interface by hand. The potentials have no explicit long-range electrostatics. PET-MAD's energies favour large dipoles more than r²SCAN's do, so it probably exaggerates differences between layers. The slab's free faces can set its gap. The melt's height is fixed by an assumed volume for each oxide, which the added thickness mostly repeats.", "note": "This is one small glass. Its step scatters from glass to glass by 0.6 to 1.2 V, depending on the layer, so only the mean of many is a prediction. A state's shares are as the DFT code divides it among the atoms, and another division would give other shares.", "zero_of_the_shifts": "The blank only adds HfO₂ to HfO₂, which should shift nothing, yet its vacuum step lies 0.26 ± 0.05 V from that of the stack with no layer, for an unknown cause. So the zero of these shifts is unsure by about that much, and those from the blank were mostly more negative than the measured ones. This layer's mean shift is negative from the blank and positive from the stack with no layer, so the calculation doesn't show which way it moves a threshold.", "threshold_shift_of_all_cells_V": {"mean": -0.006, "standard_error": 0.071, "cells": 124, "mean_from_the_stack_with_no_layer": 0.261}, "r2SCAN": {"vacuum_step_hafnia_less_silica_eV": -1.887, "slab_gap_eV": 4.111, "highest_filled_state_shares": {"Si": 0.01, "O": 0.95, "Hf": 0.0, "Sc": 0.03, "In": 0.01}, "lowest_empty_state_shares": {"Si": 0.0, "O": 0.4, "Hf": 0.59, "Sc": 0.01, "In": 0.01}, "threshold_shift_V": 0.26, "largest_force_left_eV_per_angstrom": 0.098, "dopants": {"In": {"effective_coordination_number": 5.35, "oxygen_bond_angstrom": 2.168, "share_of_its_oxygens_on_Si": 0.5, "share_of_its_oxygens_on_Hf": 0.4}, "Sc": {"effective_coordination_number": 4.64, "oxygen_bond_angstrom": 2.056, "share_of_its_oxygens_on_Si": 0.33, "share_of_its_oxygens_on_Hf": 0.48}}, "Si_O_Si_bridges": 44, "oxygens_on_one_Si": 9, "O_O_bonds": 0}, "structure_from_the_learned_potentials": {"cell_angstrom": [10.5, 10.5, 29.0], "elements": "Si Si O O Si O O Si O Si Si Si O O O O Si Si O O O O Si O O O O O Si O Si O O O O O Si O Si O Si O O O O O O O O O Si O Si Si Si Si O Si O O O O O Si Si O O O O O O Si O O O O O O Hf O O O O O Hf O O Hf O Hf O O Hf O O O Hf Hf O Hf Hf O O Hf O O O O Hf Hf O Hf Hf Hf O O O O Hf O O O O O O O Hf O Hf Hf O O Hf O O O O Hf Hf Hf O Hf O O Sc Sc In O O O O O O Sc Sc Sc Sc In O O O O O O", "tags": "10011110111001011101001010100101101010011100011111101000111000010011101011221221211222222111112112122221121222212121111222111111212221212121112211111111111111111111", "positions_angstrom": [[7.855, 2.182, 11.534], [10.06, 7.42, 6.417], [2.42, 7.739, 7.556], [3.635, 8.067, 9.857], [1.254, 9.699, 15.419], [0.65, 3.475, 9.592], [6.362, 5.595, 10.317], [6.4, 3.985, 6.964], [5.12, 0.115, 10.486], [3.116, 1.105, 14.165], [9.298, 8.968, 13.726], [7.18, 6.887, 6.111], [9.618, 8.591, 7.469], [3.863, 1.147, 12.728], [2.889, 2.609, 8.48], [0.584, 9.291, 9.978], [10.134, 3.879, 10.789], [7.452, 4.514, 9.768], [6.654, 5.325, 6.021], [9.444, 2.508, 11.343], [2.307, 5.9, 5.76], [6.117, 7.909, 5.38], [5.038, 5.138, 11.193], [0.992, 3.598, 6.954], [4.138, 4.292, 10.127], [8.722, 7.001, 5.552], [10.153, 7.01, 11.677], [6.251, 1.048, 8.528], [8.091, 9.01, 7.834], [4.161, 1.197, 15.387], [3.432, 8.661, 8.406], [2.423, 0.408, 10.748], [10.111, 9.77, 15.003], [0.709, 1.144, 8.401], [5.334, 4.407, 12.58], [4.889, 4.062, 7.533], [10.318, 6.057, 13.077], [2.571, 5.163, 8.234], [4.986, 8.916, 6.006], [4.217, 6.468, 11.745], [1.544, 0.026, 9.391], [2.215, 10.21, 14.24], [0.806, 8.001, 5.513], [0.138, 6.085, 7.178], [6.625, 2.439, 6.383], [5.714, 9.714, 17.977], [7.588, 0.701, 10.981], [1.28, 5.89, 13.888], [10.202, 9.434, 12.452], [8.976, 4.856, 10.183], [3.476, 7.845, 11.439], [2.778, 10.134, 8.399], [0.44, 8.429, 11.399], [1.266, 2.675, 8.289], [3.678, 4.028, 8.6], [6.469, 0.862, 6.903], [7.21, 7.93, 16.179], [3.867, 0.114, 11.49], [7.379, 2.351, 13.036], [7.447, 4.266, 8.163], [7.717, 10.283, 6.847], [4.834, 8.659, 7.612], [3.55, 8.438, 5.319], [6.609, 0.163, 9.834], [1.484, 5.181, 7.008], [7.299, 7.582, 7.597], [0.273, 4.596, 12.107], [7.509, 9.4, 9.303], [9.336, 5.019, 14.089], [5.354, 0.035, 5.978], [4.107, 9.134, 12.202], [2.321, 7.546, 5.941], [3.935, 4.611, 15.47], [8.373, 10.314, 17.775], [3.75, 4.465, 23.63], [6.195, 7.96, 23.678], [7.805, 0.942, 19.977], [6.515, 6.208, 21.866], [7.632, 0.96, 22.146], [10.42, 0.99, 20.02], [3.794, 6.204, 21.669], [0.362, 6.564, 18.549], [2.68, 7.891, 19.999], [9.048, 9.707, 21.669], [7.632, 4.459, 22.152], [9.002, 7.96, 23.626], [3.749, 0.96, 23.621], [2.383, 7.957, 22.147], [6.19, 0.955, 23.67], [1.447, 4.72, 18.28], [5.207, 1.101, 19.582], [7.43, 1.359, 15.991], [9.138, 9.876, 19.597], [1.332, 4.571, 16.319], [8.996, 0.962, 23.622], [8.166, 5.882, 17.75], [1.748, 8.053, 18.218], [10.296, 6.207, 23.255], [8.219, 7.959, 19.745], [2.383, 4.459, 22.152], [5.048, 9.706, 23.249], [6.514, 2.71, 21.863], [1.268, 9.708, 21.868], [9.431, 0.918, 16.308], [6.868, 4.547, 15.77], [6.194, 4.455, 23.681], [9.634, 7.401, 14.108], [9.042, 2.713, 21.669], [5.046, 6.206, 23.257], [2.38, 0.96, 22.15], [3.793, 2.716, 21.671], [9.134, 6.027, 19.489], [7.635, 7.957, 22.151], [4.013, 2.746, 19.521], [1.264, 6.207, 21.86], [2.872, 9.799, 18.154], [6.914, 6.624, 13.96], [0.331, 9.399, 18.656], [9.164, 2.631, 19.543], [9.0, 4.465, 23.627], [3.796, 9.705, 21.665], [1.263, 2.708, 21.86], [2.468, 2.702, 18.08], [5.263, 7.962, 19.795], [7.855, 4.491, 19.998], [10.364, 4.272, 19.447], [1.358, 0.835, 18.552], [4.435, 7.203, 14.737], [10.295, 9.707, 23.256], [4.198, 6.24, 19.529], [0.945, 7.956, 23.677], [0.939, 0.96, 23.679], [5.045, 2.708, 23.256], [2.854, 6.285, 17.874], [0.943, 4.456, 23.677], [5.174, 2.775, 17.612], [3.752, 7.958, 23.62], [4.298, 9.751, 19.562], [10.294, 2.708, 23.254], [6.556, 4.47, 17.975], [5.205, 4.408, 19.618], [6.592, 1.052, 17.941], [6.519, 9.706, 21.858], [9.042, 6.21, 21.669], [6.174, 8.332, 14.532], [5.373, 5.37, 14.282], [0.642, 3.804, 14.409], [2.202, 2.431, 14.466], [9.686, 2.406, 15.022], [7.773, 9.364, 13.759], [1.086, 0.387, 16.508], [10.241, 2.018, 17.81], [2.708, 1.014, 20.068], [7.767, 2.954, 14.771], [6.676, 7.901, 18.088], [8.178, 6.261, 15.414], [3.495, 2.888, 16.203], [2.662, 6.322, 15.408], [7.034, 3.136, 10.507], [1.925, 7.946, 11.83], [2.682, 4.544, 19.956], [7.75, 2.792, 18.13], [1.638, 8.25, 16.073], [5.538, 6.247, 17.94]]}, "structure_after_r2SCAN": {"cell_angstrom": [10.5, 10.5, 29.0], "elements": "Si Si O O Si O O Si O Si Si Si O O O O Si Si O O O O Si O O O O O Si O Si O O O O O Si O Si O Si O O O O O O O O O Si O Si Si Si Si O Si O O O O O Si Si O O O O O O Si O O O O O O Hf O O O O O Hf O O Hf O Hf O O Hf O O O Hf Hf O Hf Hf O O Hf O O O O Hf Hf O Hf Hf Hf O O O O Hf O O O O O O O Hf O Hf Hf O O Hf O O O O Hf Hf Hf O Hf O O Sc Sc In O O O O O O Sc Sc Sc Sc In O O O O O O", "tags": "10011110111001011101001010100101101010011100011111101000111000010011101011221221211222222111112112122221121222212121111222111111212221212121112211111111111111111111", "positions_angstrom": [[7.854, 2.248, 11.488], [10.06, 7.42, 6.417], [2.42, 7.739, 7.556], [3.666, 8.046, 9.848], [1.241, 10.123, 15.165], [0.662, 3.506, 9.577], [6.349, 5.673, 10.253], [6.4, 3.985, 6.964], [5.13, 0.032, 10.417], [3.219, 1.415, 13.957], [9.277, 9.295, 13.537], [7.18, 6.887, 6.111], [9.618, 8.591, 7.469], [4.015, 1.3, 12.548], [2.889, 2.609, 8.48], [0.592, 9.311, 9.849], [10.126, 3.949, 10.743], [7.445, 4.577, 9.744], [6.654, 5.325, 6.021], [9.44, 2.574, 11.276], [2.307, 5.9, 5.76], [6.117, 7.909, 5.38], [5.062, 5.189, 11.161], [0.992, 3.598, 6.954], [4.136, 4.33, 10.129], [8.722, 7.001, 5.552], [10.058, 7.167, 11.529], [6.251, 1.048, 8.528], [8.091, 9.01, 7.834], [4.224, 1.489, 15.207], [3.432, 8.661, 8.406], [2.418, 0.435, 10.72], [10.104, 10.153, 14.761], [0.709, 1.144, 8.401], [5.452, 4.52, 12.553], [4.889, 4.062, 7.533], [10.193, 6.307, 12.953], [2.571, 5.163, 8.234], [4.986, 8.916, 6.006], [4.22, 6.509, 11.792], [1.55, 0.051, 9.358], [2.221, 10.592, 13.989], [0.806, 8.001, 5.513], [0.138, 6.085, 7.178], [6.625, 2.439, 6.383], [5.752, 10.28, 17.709], [7.568, 0.764, 10.954], [1.171, 6.208, 13.715], [10.241, 9.622, 12.269], [8.97, 4.927, 10.139], [3.463, 7.889, 11.431], [2.778, 10.134, 8.399], [0.432, 8.529, 11.284], [1.266, 2.675, 8.289], [3.678, 4.028, 8.6], [6.469, 0.862, 6.903], [7.113, 8.421, 15.888], [3.884, 0.164, 11.417], [7.42, 2.457, 12.991], [7.447, 4.266, 8.163], [7.717, 10.283, 6.847], [4.834, 8.659, 7.612], [3.55, 8.438, 5.319], [6.626, 0.159, 9.818], [1.484, 5.181, 7.008], [7.299, 7.582, 7.597], [0.242, 4.731, 12.039], [7.55, 9.407, 9.312], [9.147, 5.34, 13.873], [5.354, 0.035, 5.978], [4.08, 9.2, 12.184], [2.321, 7.546, 5.941], [3.882, 5.026, 15.243], [8.402, 10.755, 17.504], [3.869, 5.02, 23.348], [6.314, 8.515, 23.396], [7.902, 1.482, 19.695], [6.634, 6.763, 21.583], [7.751, 1.515, 21.863], [10.513, 1.538, 19.741], [3.913, 6.76, 21.387], [0.448, 7.098, 18.318], [2.779, 8.433, 19.72], [9.168, 10.262, 21.386], [7.751, 5.014, 21.869], [9.122, 8.515, 23.344], [3.868, 1.516, 23.338], [2.502, 8.512, 21.865], [6.309, 1.51, 23.388], [1.518, 5.247, 18.012], [5.296, 1.65, 19.348], [7.522, 1.973, 15.801], [9.22, 10.412, 19.315], [1.283, 5.036, 16.081], [9.115, 1.517, 23.34], [8.222, 6.437, 17.463], [1.819, 8.58, 17.954], [10.416, 6.763, 22.972], [8.297, 8.504, 19.491], [2.502, 5.014, 21.87], [5.167, 10.261, 22.967], [6.633, 3.265, 21.581], [1.388, 10.264, 21.585], [9.444, 1.369, 16.011], [6.823, 5.047, 15.552], [6.313, 5.01, 23.399], [9.567, 7.727, 13.961], [9.161, 3.268, 21.387], [5.164, 6.761, 22.975], [2.499, 1.515, 21.868], [3.912, 3.271, 21.389], [9.203, 6.576, 19.2], [7.754, 8.512, 21.869], [4.088, 3.276, 19.241], [1.383, 6.762, 21.578], [2.932, 10.33, 17.866], [6.814, 7.073, 13.696], [0.412, 9.914, 18.419], [9.243, 3.177, 19.26], [9.12, 5.02, 23.345], [3.915, 10.26, 21.383], [1.382, 3.263, 21.578], [2.532, 3.208, 17.784], [5.342, 8.52, 19.518], [7.956, 5.056, 19.745], [10.432, 4.801, 19.139], [1.419, 1.36, 18.259], [4.349, 7.628, 14.54], [10.414, 10.262, 22.974], [4.282, 6.786, 19.247], [1.064, 8.511, 23.395], [1.058, 1.515, 23.397], [5.164, 3.263, 22.974], [2.92, 6.803, 17.59], [1.062, 5.011, 23.395], [5.228, 3.275, 17.349], [3.871, 8.514, 23.337], [4.362, 10.307, 19.274], [10.413, 3.264, 22.972], [6.604, 5.007, 17.693], [5.274, 4.939, 19.338], [6.675, 1.587, 17.699], [6.638, 10.262, 21.575], [9.161, 6.765, 21.387], [6.073, 8.776, 14.228], [5.298, 5.809, 14.056], [0.773, 4.116, 14.168], [2.375, 2.798, 14.179], [9.778, 2.797, 14.692], [7.768, 9.735, 13.521], [1.104, 0.834, 16.23], [10.242, 2.481, 17.508], [2.789, 1.548, 19.778], [7.883, 3.538, 14.459], [6.734, 8.483, 17.825], [8.081, 6.747, 15.197], [3.625, 3.257, 15.952], [2.594, 6.737, 15.193], [7.012, 3.211, 10.488], [1.898, 8.012, 11.751], [2.762, 5.069, 19.68], [7.78, 3.358, 17.923], [1.623, 8.687, 15.832], [5.611, 6.798, 17.69]]}, "run_times": ["melt and quench of 2 cells with the learned potential PET-MAD, 64 runs (164 atoms): 2,433 to 5,319 s each on 4 vCPUs (AMD EPYC, Intel Xeon).", "r²SCAN relaxation, 126 runs (164 atoms): 102 to 1,076 s each on 16 vCPUs (AMD EPYC, Intel Xeon).", "HSE06 single point, 4 runs (164 atoms): 652 to 1,494 s each on 16 vCPUs (AMD EPYC, Intel Xeon)."]}